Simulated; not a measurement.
{"formula": "Ag2MgAsS4", "space_group": "I-4", "property": "band gap", "method": {"name": "HSE06, without phonons or spin–orbit coupling", "program": "dft", "known_error": "We have no test on such magnets, and in our tests on 44 magnetic insulators of 3d metals HSE06 missed the measured gap by 0.7 eV on average."}, "notes": ["The least direct gap is taken within one spin.", "Coordinates of k are in the reciprocal axes of the conventional cell."], "caution": "The crystal's structure or ground state is in some doubt; see the notes after the results.", "structure": {"cell": {"a": 5.811, "c": 10.971}, "sites": [["Ag", "2a", 0, 0, 0], ["Ag", "2c", 0, 0.5, 0.25], ["Mg", "2b", 0, 0, 0.5], ["As", "2d", 0, 0.5, 0.75], ["S", "8g", 0.2282, 0.2592, 0.6283]], "relaxed_in": "r²SCAN", "starting_structure": "a calculated one from the Alexandria database"}, "values": {"band_gap_eV": 0.05, "gap_type": "between opposite spins", "valence_top_at": "zone-boundary point k = (0.5, 0, 0.5)", "conduction_bottom_at": "Γ", "least_direct_gap_eV": 1.15, "least_direct_gap_at": "Γ", "sizes_of_the_largest_moments_within_atomic_spheres_μB": {"S": 0.14}}, "ground_state": {"method": "r²SCAN", "program": "dft", "energy_above_hull_meV_per_atom": 124, "band_gap_eV": 0.0, "magnetic_order": "ferromagnetic", "kind_of_order_is_decided_in_this_method": false}, "notes_on_the_results": {"notes": ["The valence top is in the majority spin, and the conduction bottom in the other.", "The remaining notes are on the crystal's structure and ground state.", "The magnetic order is undecided, since no order with opposed spins was tried. DFT often gives a metal weak moments that the real one lacks, so this one's may not be real."]}, "run_times": {"this_property": ["HSE06 single point with band energies, 2 runs (8 atoms, 75 k-points, spin-polarised): 25 s (bands at 6 k-points) and 1.9 min (bands at 3 k-points) on 16 vCPUs.", "PBEsol+U single point (8 atoms, 16 k-points, spin-polarised): 6 s on 4 vCPUs (Intel Xeon).", "HSE06 single point (8 atoms, 75 k-points, spin-polarised): 45 s on 16 vCPUs (Intel Xeon).", "Together these used 50 vCPU-minutes."]}}